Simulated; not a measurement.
{"conductor": "Ir (fcc)", "grain_boundary": "asymmetric 33.3° tilt boundary about [111], (-1 7 -6)/(-2 3 -1)", "series": ["Asymmetric tilt boundaries about [111] in Ir (fcc)", "The asymmetric 33.3° tilt boundary about [111], (-1 7 -6)/(-2 3 -1) in cubic conductors"], "method_of_the_energies": "Plane-wave PAW DFT in our DFT code, at 0 K, without vibrations or spin–orbit coupling. The periodic cell has 292 atoms, and two boundaries about 15 Å apart, which an inversion makes alike. r²SCAN relaxed its atoms (to 0.015 eV/Å, on a coarser mesh, and without the program's test for saddles) and its third vector. The energies are single points on a mesh of 14 k-points in the whole zone, in a single layer along the normal, with a Gaussian smearing of 0.15 eV extrapolated to none, and with the search for lower electronic states on. Those in PBEsol and RPBE are on r²SCAN's structures, scaled evenly to each method's own bulk volume. The plane waves fade out smoothly around 570 eV in r²SCAN, 450 eV in PBEsol and 450 eV in RPBE. The boundary's energy is the excess over the perfect crystal, strained as each grain is, on the same k-points in the plane, so that much of their error cancels.", "method_of_the_resistance": "Landauer transmission at zero bias between two semi-infinite perfect crystals, from plane-wave PAW DFT in our DFT code, in r²SCAN, PBEsol, LAK (the meta-GGA of Lebeda, Aschebrock and Kümmel) and PBEsol+SOC (with spin–orbit coupling), all on one structure. The junction's potential comes from a slab of 358 atoms, with about 11 Å or more of each crystal, k-points that span 38 Å or more, a Gaussian smearing of 0.1 eV and no search for lower electronic states. Each crystal's potential comes from a bulk run of its own. The plane waves fade out smoothly around 570 eV in r²SCAN, 330 eV in PBEsol, 570 eV in LAK and 330 eV in PBEsol+SOC. The conductance per area, G, is averaged over the electrons' energies at 300 K, with the atoms at rest, and is summed over 44 inequivalent k-points in r²SCAN, on a fixed mesh of 14×6. With G₁ and G₂ the perfect crystals' ballistic conductances, the specific resistance is 1/G − (1/G₁ + 1/G₂)/2, a formula that takes the arriving electrons' directions to be randomised. 1 fΩ m² is 10⁻¹⁵ Ω m². The junction is one boundary of the periodic cell, cut midway to the next on each side, and not relaxed again. The program's second, refined self-consistent run was left out. With 15 Å of each crystal a method lacked memory, so all were run again in this shorter slab, and the table of runs has both sets.", "structure_found_by": "Learned potentials only proposed the structures. 2 independent searches, and one more from their best, made 1,403 trials on the learned NEP89 and PET-MAD-XS, many with annealing, that varied the grains' slide and the boundary's number of atoms. The learned PET-MAD ranked the best. r²SCAN relaxed 5 candidates, and this is the lowest that ended soundly, as the relaxation's mesh ranked them. No larger repeat was tried, and the search kept the boundary to a layer about 10 Å thick.", "tests": "These tests began from our usual meshes, which have a single layer of k-points along the normal. We tested one randomly drawn high-angle boundary in each of nine conductors, in r²SCAN. Grains about 1.7 times as thick changed the energy by at most 3%. Outside MoSi2, they changed the resistance by 4% in Cu and by under 2% in the rest. In six, 18 Å of each crystal in place of 11, and a finer sum over k-points, each changed the resistance by under 1%. MoSi2's changed by 7% with a longer slab and by 2% with a finer sum. Searches twice as long, from other seeds, changed the energy by at most 1.9% for eight boundaries in elemental metals and eight in compounds, but two of their resistances by 5 and 9%. For one boundary each in CoAl, RhAl, IrAl, NiSi and NiSi2, 22 Å of each crystal in place of 15 changed the resistance by at most 0.4%, though a crystal's potential had strayed by up to 0.5 eV. On 15 ordered grain boundaries in 11 conductors, 25 Å of each crystal in the slab changed the resistance by at most 0.5%. As a second code, SIESTA with TBtrans repeated 21 of our smaller general boundaries and faults in PBEsol, on the same structures and by the same formula. Of those, 9 had guests, and all were drawn at random. Our DFT code's whole resistance differed from SIESTA's by a median 0.9%, and by at most 19%.", "lab_check": "This method missed its lab check. As a share of what measured polycrystals show for each boundary crossed, which is itself uncertain by up to twofold, the median resistance of three to five clean general boundaries was about 110% in Al, 30% in Cu and 30% in Ni. Against less certain measurements it was about 110% in Ag, 50% in Au and 90% in Mo. In Zn the search gave too few boundaries to compare. Earlier studies by this method missed too, as real boundaries in bulk metals resisted more than the calculated ones. These energies haven't been compared with measurements.", "geometry": {"chosen": "As one of a series of tilts about [111], with unlike planes on the two sides.", "lower grain": {"plane": "(-1 7 -6)", "along_x": "[-1 -1 -1]"}, "upper grain": {"plane": "(-2 3 -1)", "along_x": "[-1 -1 -1]"}, "disorientation_deg": 33.3, "that_smallest_equivalent_rotation's_axis_from_the_boundary's_normal_deg": 90, "within_Brandon's_limit_of": "Σ7, at 4.9° from it", "largest_strain_of_either_grain_in_the_plane_percent": 0.43, "r²SCAN_lattice_constants_A": [3.845, 3.845, 3.845]}, "doubts": ["Some of these results are doubtful; see the notes after them."], "energy_J_m2": {"r²SCAN": 1.92, "PBEsol": 2.1, "RPBE": 1.76}, "resistance": {"r²SCAN": {"specific_resistance_fOhm_m2": 0.721, "conductance_per_fOhm_m2": 0.8201, "perfect_crystal's_ballistic_conductance_per_fOhm_m2": {"lower grain": 2.0, "upper grain": 2.01}, "percent_of_channels_reflected": {"lower grain": 59.0, "upper grain": 59.3}, "percent_that_must_reflect_for_want_of_a_channel_at_the_same_wavevector_of_this_cell": {"lower grain": 2.0, "upper grain": 3.0}, "change_in_the_resistance_on_every_other_k_point_percent": 0.4}, "PBEsol": {"specific_resistance_fOhm_m2": 0.7, "conductance_per_fOhm_m2": 0.8364, "perfect_crystal's_ballistic_conductance_per_fOhm_m2": {"lower grain": 2.01, "upper grain": 2.02}, "percent_of_channels_reflected": {"lower grain": 58.4, "upper grain": 58.7}, "percent_that_must_reflect_for_want_of_a_channel_at_the_same_wavevector_of_this_cell": {"lower grain": 2.0, "upper grain": 3.0}, "change_in_the_resistance_on_every_other_k_point_percent": -0.1}, "LAK": {"specific_resistance_fOhm_m2": 0.764, "conductance_per_fOhm_m2": 0.7873, "perfect_crystal's_ballistic_conductance_per_fOhm_m2": {"lower grain": 1.97, "upper grain": 1.98}, "percent_of_channels_reflected": {"lower grain": 60.0, "upper grain": 60.3}, "percent_that_must_reflect_for_want_of_a_channel_at_the_same_wavevector_of_this_cell": {"lower grain": 2.0, "upper grain": 3.0}, "change_in_the_resistance_on_every_other_k_point_percent": 0.3}, "PBEsol+SOC": {"specific_resistance_fOhm_m2": 0.731, "conductance_per_fOhm_m2": 0.7989, "perfect_crystal's_ballistic_conductance_per_fOhm_m2": {"lower grain": 1.91, "upper grain": 1.93}, "percent_of_channels_reflected": {"lower grain": 58.3, "upper grain": 58.5}, "percent_that_must_reflect_for_want_of_a_channel_at_the_same_wavevector_of_this_cell": {"lower grain": 2.0, "upper grain": 3.0}, "change_in_the_resistance_on_every_other_k_point_percent": -0.2}}, "its_range_across_methods_as_percent_of_their_mean": 8.8, "resistivity_that_one_such_boundary_across_a_line_every_10_nm_would_add_uOhm_cm": {"r²SCAN": 7.21, "PBEsol": 7.0, "LAK": 7.64, "PBEsol+SOC": 7.31}, "resistance_over_that_of_a_wall_that_scatters_every_electron_at_random": {"r²SCAN": 1.4, "PBEsol": 1.4, "LAK": 1.5, "PBEsol+SOC": 1.4}, "copper_by_the_same_methods": {"of": "the same boundary", "specific_resistance_fOhm_m2": {"r²SCAN": 0.257, "PBEsol": 0.256, "LAK": 0.267}, "this_one's_over_that": {"r²SCAN": 2.8, "PBEsol": 2.7, "LAK": 2.9}}, "another_form_of_this_boundary": {"about": "In r²SCAN, the highest form on which one of the searches ended, as the relaxation's mesh ranked them.", "energy_J_m2": 1.92, "specific_resistance_fOhm_m2": 0.713}, "the_boundary": {"about": "In r²SCAN, against the perfect crystal with as many atoms. An atom is disturbed if its dozen or so nearest neighbours lie, as a root mean square, over 0.27 Å from their places on either side.", "repeat's_area_A2": 137.7, "excess_volume_A3_per_A2": 0.36, "disturbed_atoms_per_nm2": 40.7, "thickness_of_their_layer_A": 7.3, "change_in_pairs_within_3.28_A_per_nm2": {"Ir–Ir": -26.9}, "shortest_distances_A": {"Ir–Ir": {"here": 2.45, "in_the_bulk": 2.72}}, "roomiest_hole's_distance_to_its_atoms_A": {"here": 2.31, "in_the_bulk": 1.92}}, "structure": {"repeat_in_the_plane_A": [[6.6597, 0.0, 0.0], [-2.2199, 20.6759, 0.0]], "lower_crystal": {"fills_the_heights_below_A": -0.103, "vectors_A": [[-6.6597, 0.0, 0.0], [-2.2199, -10.338, 0.0], [-2.2198, 1.5627, 0.207]], "atoms_A": [["Ir", 4.44, 5.169, 0.0]]}, "atoms_between_A": [["Ir", 4.437, 5.171, -0.03], ["Ir", 0.003, 15.505, 0.03], ["Ir", 2.217, 6.726, 0.171], ["Ir", 4.442, 17.073, 0.201], ["Ir", -0.005, 8.292, 0.394], ["Ir", 2.219, 18.637, 0.432], ["Ir", 4.435, 9.856, 0.6], ["Ir", -0.002, 20.195, 0.615], ["Ir", -0.001, 1.084, 0.821], ["Ir", 2.225, 11.418, 0.822], ["Ir", 4.442, 2.642, 1.045], ["Ir", 0.003, 12.984, 1.054], ["Ir", 2.225, 4.198, 1.22], ["Ir", 4.445, 14.551, 1.266], ["Ir", -0.004, 5.772, 1.432], ["Ir", 2.232, 16.107, 1.467], ["Ir", 4.437, 7.342, 1.657], ["Ir", 0.005, 17.675, 1.664], ["Ir", 2.21, 8.883, 1.847], ["Ir", 4.442, 19.238, 1.865], ["Ir", -0.014, 10.455, 2.063], ["Ir", 4.441, 0.12, 2.077], ["Ir", 2.222, 1.685, 2.27], ["Ir", 4.45, 12.037, 2.302], ["Ir", 0.001, 3.26, 2.473], ["Ir", 2.225, 13.579, 2.509], ["Ir", 4.435, 4.819, 2.672], ["Ir", 0.009, 15.147, 2.704], ["Ir", 2.207, 6.356, 2.86], ["Ir", 4.448, 16.726, 2.901], ["Ir", -0.006, 7.929, 3.087], ["Ir", 2.221, 18.273, 3.106], ["Ir", 0.009, 19.846, 3.293], ["Ir", 4.436, 9.504, 3.308], ["Ir", 2.203, 11.063, 3.463], ["Ir", 0.011, 0.73, 3.502], ["Ir", 4.442, 2.291, 3.728], ["Ir", -0.004, 12.606, 3.782], ["Ir", 2.224, 3.85, 3.909], ["Ir", 4.436, 14.184, 3.98], ["Ir", -0.01, 5.397, 4.14], ["Ir", 2.23, 15.765, 4.164], ["Ir", 4.435, 6.969, 4.327], ["Ir", 0.004, 17.312, 4.356], ["Ir", 2.221, 8.488, 4.497], ["Ir", 4.438, 18.9, 4.538], ["Ir", -0.031, 10.08, 4.768], ["Ir", 2.228, 20.456, 4.769], ["Ir", 2.213, 1.33, 4.982], ["Ir", 4.452, 11.656, 5.033], ["Ir", 0.007, 2.873, 5.138], ["Ir", 2.23, 13.191, 5.252], ["Ir", 0.042, 14.784, 5.378], ["Ir", 4.462, 4.424, 5.393], ["Ir", 2.225, 6.006, 5.554], ["Ir", 4.421, 16.372, 5.583], ["Ir", -0.035, 7.544, 5.804], ["Ir", 2.213, 17.93, 5.831], ["Ir", -0.007, 19.506, 5.978], ["Ir", 2.246, 10.582, 5.98], ["Ir", 4.463, 9.096, 6.014], ["Ir", -0.006, 0.436, 6.202], ["Ir", 4.457, 1.943, 6.423], ["Ir", -0.018, 12.294, 6.429], ["Ir", 2.241, 3.484, 6.586], ["Ir", 2.223, 15.328, 6.806], ["Ir", 4.696, 14.098, 6.861], ["Ir", 0.014, 4.937, 6.868], ["Ir", -0.048, 16.999, 7.004], ["Ir", 4.497, 6.548, 7.024], ["Ir", 2.075, 8.272, 7.132], ["Ir", 4.442, 18.615, 7.223], ["Ir", 2.204, 20.203, 7.46], ["Ir", 3.425, 12.118, 7.585], ["Ir", 2.166, 1.067, 7.679], ["Ir", 4.442, 4.022, 7.998], ["Ir", 1.119, 10.605, 8.172], ["Ir", 4.321, 16.227, 8.184], ["Ir", 2.288, 5.645, 8.233], ["Ir", 5.509, 9.27, 8.339], ["Ir", 0.051, 6.967, 8.443], ["Ir", 1.256, 13.363, 8.501], ["Ir", 0.089, 19.146, 8.558], ["Ir", 6.622, 0.071, 8.806], ["Ir", 2.501, 18.08, 8.89], ["Ir", 1.226, 3.392, 8.945], ["Ir", -1.035, 11.829, 9.004], ["Ir", 1.201, 15.905, 9.096], ["Ir", 3.475, 7.759, 9.159], ["Ir", -1.01, 14.451, 9.482], ["Ir", 5.599, 2.225, 9.509], ["Ir", 3.433, 10.359, 9.537], ["Ir", 3.467, 0.528, 9.953], ["Ir", 5.808, 4.878, 9.999], ["Ir", 3.423, 13.017, 10.058], ["Ir", 1.233, 8.836, 10.086], ["Ir", -0.91, 17.183, 10.12], ["Ir", 3.41, 3.247, 10.447], ["Ir", 1.223, 11.528, 10.602], ["Ir", 3.43, 15.655, 10.614], ["Ir", 5.628, 7.414, 10.649], ["Ir", -0.982, 19.722, 10.738], ["Ir", 3.395, 5.873, 10.914], ["Ir", 1.234, 1.727, 10.945], ["Ir", -1.004, 10.07, 11.073], ["Ir", 1.22, 14.173, 11.076], ["Ir", 3.473, 18.3, 11.133], ["Ir", 5.665, 0.289, 11.49], ["Ir", 1.253, 4.438, 11.51], ["Ir", -1.008, 12.738, 11.589], ["Ir", 1.253, 16.848, 11.603], ["Ir", 3.434, 8.565, 11.606], ["Ir", 5.672, 2.972, 12.04], ["Ir", 1.239, 7.072, 12.095], ["Ir", 1.262, 19.495, 12.102], ["Ir", 3.441, 11.248, 12.129], ["Ir", -0.987, 15.356, 12.133], ["Ir", 3.452, 1.461, 12.507], ["Ir", 5.672, 5.614, 12.564], ["Ir", 1.22, 9.742, 12.613], ["Ir", 3.446, 13.902, 12.643], ["Ir", -0.964, 17.99, 12.66], ["Ir", 3.452, 4.134, 13.053], ["Ir", 5.67, 8.293, 13.128], ["Ir", 1.249, 0.003, 13.147], ["Ir", 1.222, 12.418, 13.157], ["Ir", 3.466, 16.551, 13.17], ["Ir", 1.238, 2.65, 13.581], ["Ir", 3.455, 6.788, 13.613], ["Ir", -0.99, 10.947, 13.661], ["Ir", 1.243, 15.072, 13.663], ["Ir", 3.467, 19.215, 13.668], ["Ir", 1.232, 5.31, 14.104], ["Ir", 5.669, 1.194, 14.106], ["Ir", 3.449, 9.465, 14.15], ["Ir", -0.99, 13.601, 14.172], ["Ir", 1.249, 17.728, 14.196], ["Ir", 5.674, 3.843, 14.607], ["Ir", 1.241, 20.389, 14.649], ["Ir", 1.236, 7.972, 14.657], ["Ir", 3.447, 12.128, 14.679], ["Ir", -0.972, 16.251, 14.719], ["Ir", 3.453, 2.354, 15.14], ["Ir", 5.674, 6.48, 15.157], ["Ir", 1.237, 10.636, 15.176], ["Ir", -0.972, 18.896, 15.206], ["Ir", 3.463, 14.793, 15.247]], "upper_crystal": {"fills_the_heights_above_A": 15.434, "vectors_A": [[2.2199, 4.1352, 0.0], [-4.4398, 4.1352, 0.0], [-0.0005, 2.6583, 0.5145]], "atoms_A": [["Ir", 3.454, 5.025, 15.691]]}}, "notes_on_the_results": {"doubts": ["In r²SCAN, PBEsol, LAK and PBEsol+SOC: a crystal's potential in the slab strays from its bulk's by over 0.15 eV somewhere, so the slab may be too short."]}, "run_times": ["r²SCAN relaxation of the bulk, in our DFT code (1 atoms): 6 s on 16 vCPUs (AMD EPYC).", "r²SCAN relaxation of the two strained crystals, in our DFT code (1 atoms): 26 s on one H200.", "search for the boundary's low forms, on the learned potentials NEP89, PET-MAD-XS and PET-MAD, 3 runs: 2,467 to 2,814 s each on 32 vCPUs (AMD EPYC).", "r²SCAN relaxation of a form of the boundary, in our DFT code, 5 runs (292 to 296 atoms): 25 to 28 s each on one H200.", "r²SCAN single points of the grains' perfect crystals, in our DFT code, 2 runs (1 atoms): 6 to 11 s each on one H200.", "r²SCAN single point of the bicrystal, in our DFT code, 2 runs (292 atoms): 94 to 98 s each on one H200.", "PBEsol relaxation of the bulk, in our DFT code (1 atoms): 6 s on 16 vCPUs (AMD EPYC).", "PBEsol single point of the bicrystal, in our DFT code (292 atoms): 45 s on one H200.", "PBEsol single points of the grains' perfect crystals, in our DFT code (1 atoms): 9 s on one H200.", "RPBE relaxation of the bulk, in our DFT code (1 atoms): 9 s on 16 vCPUs (AMD EPYC).", "RPBE single point of the bicrystal, in our DFT code (292 atoms): 44 s on one H200.", "RPBE single points of the grains' perfect crystals, in our DFT code (1 atoms): 15 s on one H200.", "r²SCAN transmission in our DFT code, 3 runs (358 to 436 atoms): 525 to 631 s each on one H200.", "PBEsol transmission in our DFT code, 2 runs (358 to 436 atoms): 384 to 431 s each on one H200.", "LAK transmission in our DFT code, 2 runs (358 to 436 atoms): 519 to 638 s each on one H200.", "transmission in our DFT code, with no result as it ran out of memory: 187 s on one H200.", "PBEsol+SOC transmission in our DFT code, in which at least one calculation stopped for want of memory, 2 runs: 6 to 1,433 s each on 32 vCPUs (AMD EPYC, Intel Xeon).", "PBEsol+SOC transmission in our DFT code (358 atoms): 3,446 s on one H200."]}